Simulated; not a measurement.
{"formula": "Hf4NiIr3", "space_group": "I4/mmm", "property": "optical response and colour of a metal", "method": {"name": "r²SCAN", "program": "dft", "known_error": "In our tests on 21 metals, its reflectance near 633 nm missed the measured one by 4 percentage points in the median, but by 19 to 28 in copper, TiN and AuAl₂, and in an earlier test by 38 in VN."}, "notes": ["The spectrum is that of independent particles, without local fields or spin–orbit coupling. The free electrons' damping isn't calculated, but taken as 0.1 eV. The transitions between bands are smeared by 0.1 eV, and their lifetimes, which would smooth peaks and dips, are left out.", "A reflectance is a flat surface's at normal incidence, and the colour is that of its mirror reflection in daylight. They and ε are means over polarisations. The film is free-standing and has that mean ε, and the sunlight is AM1.5G. The sphere is far smaller than the wavelength, and a value for a range is a mean over photon energy. The dip is the lowest clear local minimum from 390 to 750 nm, and its place is only rough.", "These are the figures of the magnetic order that is given, and can change much with that order. The plasma energy and colour can be far off if the moments are false.", "The lowest plasmon is taken as the first energy at which ε₁ rises through zero with an ε₂ under 2, or under 5 if that zero is sharp. The strongest peak of energy loss can lie far higher. Over 8 eV ε₁ often grazes zero, so the plasmon can be many eV wide, and another zero could have counted. Its energy hasn't been tested against measurement."], "caution": "The crystal's structure or ground state is in some doubt; see the notes after the results.", "values": {"unscreened_plasma_energy_of_free_electrons_eV": 4.75, "least_unscreened_plasma_energy_over_polarisations_eV": 4.33, "polarisation_of_plasmon_and_onset": "across c", "lowest_plasmon_eV": 15.88, "interband_onset_eV": null, "reflectance_percent": {"450 nm": 36, "550 nm": 43, "633 nm": 51, "650 nm": 53}, "permittivity_at_633_nm": {"ε1": -2.7, "ε2": 13}, "dip_in_reflectance": {"wavelength_nm": 440, "reflectance_percent": 36}, "interband_ε2": {"0.5 eV": 77, "0.75 eV": 54, "1 eV": 33, "1.25 eV": 22, "1.5 eV": 17, "2 eV": 12, "3 eV": 10, "5 eV": 13}, "plasmonic_quality_−ε1/ε2_at_633_nm": 0.21, "colour_CIELAB": {"L*": 72, "a*": 4, "b*": 9, "C*": 10}, "sunlight_absorbed_by_an_opaque_piece_percent": 42, "daylight_through_a_10_nm_film_percent": 37, "width_of_hyperbolic_range_eV": 0.0, "absorption_of_a_small_sphere_in_water_um2_per_um3": {"400 to 700 nm": 18, "700 to 1350 nm": 6.2}, "mean_interband_ε2_from_800_to_2500_nm": 38}, "structure": {"cell": {"a": 4.582, "c": 13.123}, "sites": [["Hf", "8g", 0, 0.5, 0.1229], ["Ni", "2a", 0, 0, 0], ["Ir", "2b", 0, 0, 0.5], ["Ir", "4e", 0, 0, 0.234]], "relaxed_in": "r²SCAN", "starting_structure": "a calculated one from the Alexandria database"}, "ground_state": {"method": "r²SCAN", "program": "dft", "energy_above_hull_meV_per_atom": 75, "magnetic_order": "ferromagnetic", "kind_of_order_is_decided_in_this_method": false}, "notes_on_the_results": {"notes": ["The free electrons' plasma energy is 4.75 eV (4.9 across c and 4.3 along c). The plasmon is given for light polarised across c, where the crystal conducts best. That polarisation's ε₁ first rises through zero at 2.20 eV, but with an ε₂ of 12 that is too damped to count as a plasmon. The lowest zero that is sharp, or has little loss, is the plasmon at 15.88 eV.", "Up to 8 eV, the mean ε₂ of the transitions between bands has a local peak of 15 at 3.9 eV. For light polarised across c, the ε₂ of the transitions between bands is already over 1 at 0.3 eV, the lowest energy that is looked at, so no onset is given. A clear window, in which it stays under 1 just above the plasmon, is looked for only where the plasmon lies under 5 eV.", "At 633 nm, depending on the polarisation, it reflects 50% across c and 53% along c, a contrast of 2 points by the unrounded values.", "Between 0.5 and 5 eV, a small sphere of it in water absorbs with its most prominent peak at 2.48 eV, where its cross-section for each volume is 20 μm² per μm³ and ε is 1.2 + 10i for the polarisation that absorbs most. By 5 eV that cross-section has risen further, to 38. The sphere's plasmon needs ε₁ near −3.5 and a small ε₂.", "From 5.00 eV to 5.65 eV, ε₁ is negative for one polarisation and positive for another. But to count as hyperbolic it has to be larger in size than ε₂ in both, and no such range is 0.05 eV wide. Within that stretch it comes nearest at 5.53 eV, where ε is 1.0 + 12i across c and −1.0 + 12i along c.", "The remaining notes are on the crystal's structure and ground state.", "The magnetic order is undecided, since the lowest states are too close to rank with confidence. DFT often gives a metal weak moments that the real one lacks, so this one's may not be real."]}, "run_times": {"this_property": ["r²SCAN single point with independent-particle optics (8 atoms, 800 k-points, 400-point k-mesh for the optics, 172 bands, k·p interpolation between the k-points, spin-polarised): 3.8 min on 4 vCPUs (AMD EPYC)."]}}